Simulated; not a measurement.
{"formula": "Sr3Al2ZrO8", "space_group": "P-3m1", "property": "elastic stiffness", "method": {"name": "r²SCAN, from the stresses under strains of about 1% with the atoms relaxed, at 0 K", "program": "dft", "known_error": "In our tests of r²SCAN on semiconductors and insulators without moments, the bulk modulus was typically 6% from the measured one (167 crystals), and the shear modulus 4%, mostly too high (57)."}, "notes": ["The constants are the independent ones, in Voigt's notation, with x along a and y in the plane of a and b.", "The first three moduli are a polycrystal's, as Hill's means of Reuss's and Voigt's bounds, and they give the sound speeds and the Debye temperature. The hydrostatic bulk modulus is a single crystal's, in the limit of zero pressure. The minimum conductivity is Cahill's estimate of what vibrations alone would carry in the same solid fully disordered, at high temperature, and isn't the crystal's.", "An elastically stable crystal can still have unstable vibrations.", "The remaining notes are on the crystal's structure and ground state.", "The gap in r²SCAN is typically 20 to 30% too narrow, by our tests."], "values": {"bulk_modulus_GPa": 113, "shear_modulus_GPa": 58.9, "young_modulus_GPa": 150, "poisson_ratio": 0.28, "elastically_stable": true, "elastic_constants_GPa": {"C11": 197, "C12": 78.0, "C13": 53.1, "C33": 257, "C44": 45.4, "C14": 1.1}, "density_g_per_cm3": 4.56, "hydrostatic_bulk_modulus_GPa": 113, "bulk_modulus_bounds_GPa": [113, 113], "shear_modulus_bounds_GPa": [56.7, 61.1], "universal_anisotropy_index": 0.39, "bulk_over_shear_modulus": 1.92, "young_moduli_along_x_y_z_GPa": [161, 161, 236], "linear_compressibilities_along_x_y_z_per_TPa": [3.14, 3.14, 2.59], "longitudinal_sound_speed_km_per_s": 6.48, "transverse_sound_speed_km_per_s": 3.59, "mean_sound_speed_km_per_s": 4.0, "debye_temperature_K": 495, "minimum_lattice_thermal_conductivity_W_per_m_K": 1.3}, "structure": {"cell": {"a": 5.635, "c": 7.092}, "sites": [["Sr", "1a", 0, 0, 0], ["Sr", "2d", "1/3", "2/3", 0.3432], ["Al", "2d", "1/3", "2/3", 0.7883], ["Zr", "1b", 0, 0, 0.5], ["O", "2d", "1/3", "2/3", 0.0267], ["O", "6i", 0.17, 0.83, 0.6767]], "relaxed_in": "r²SCAN", "starting_structure": "a calculated one from the Alexandria database"}, "ground_state": {"method": "r²SCAN", "program": "dft", "energy_above_hull_meV_per_atom": 71, "magnetic_order": "none"}, "run_times": {"this_property": ["r²SCAN relaxation in a fixed cell for the elastic constants, 4 runs (14 atoms, 100 k-points): from 13 s (6 steps) to 16 s (7 steps) on 16 vCPUs (AMD EPYC), summing to 56 s.", "r²SCAN relaxation in a fixed cell for the elastic constants (14 atoms, 100 k-points, 3 steps): 13 s on 4 vCPUs (AMD EPYC).", "Together these used 16 vCPU-minutes."]}}